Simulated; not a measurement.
{"formula": "Na3ZrF7", "space_group": "Cm", "property": "Bader charges", "method": {"name": "r²SCAN, with Bader's analysis of the density", "program": "our DFT code", "known_error": "In our tests on over 100 crystals, our DFT code's and VASP's mean charges of an element differed by 0.01 e in the median, and by about 0.3 e at most, in perchlorates, where our DFT code's match a calculation with all the electrons."}, "notes": ["A Bader charge is not an oxidation state: in a salt it's usually smaller, and in an alloy it also counts how the atoms share the space.", "Our own script averages the atoms' charges, and gives any maximum of the density on a bond between two like atoms of a non-metal or metalloid to those atoms.", "The remaining notes are on the crystal's structure and ground state.", "The gap of a halide in r²SCAN is typically 25 to 35% too narrow, by our tests."], "values": {"mean_charges_e": {"Na": 0.91, "Zr": 2.87, "F": -0.8}, "mean_basin_volumes_Å3": {"Na": 8.5, "Zr": 9.7, "F": 15.9}}, "structure": {"cell": {"a": 7.588, "b": 7.715, "c": 6.219, "beta": 124.17}, "sites": [["Na", "2a", 0, 0, 0], ["Na", "4b", 0.023, 0.2696, 0.5594], ["Zr", "2a", 0.4685, 0, 0.0207], ["F", "2a", 0.1378, 0, 0.7585], ["F", "2a", 0.3602, 0, 0.2634], ["F", "2a", 0.6623, 0, 0.8849], ["F", "4b", 0.1718, 0.324, 0.2991], ["F", "4b", 0.3905, 0.2318, 0.8189]], "relaxed_in": "r²SCAN", "starting_structure": "a calculated one from the Materials Project"}, "ground_state": {"method": "r²SCAN", "program": "our DFT code", "energy_above_hull_meV_per_atom": 15, "magnetic_order": "none"}, "notes_on_the_results": {"notes": ["The basins leave out 3% of the cell, where the density is under 0.001 electrons per bohr³."]}, "run_times": {"this_property": ["Our DFT code, r²SCAN single point with Bader charges (11 atoms, 294 k-points): 49 s on 4 vCPUs (Intel Xeon)."]}}